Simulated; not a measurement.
{"formula": "C28H34N4", "space_group": "P-1", "property": "orbital make-up of the electronic states", "method": {"name": "r²SCAN+rVV10, with Löwdin's projections of the states", "program": "our DFT code", "known_error": "In our tests on 61 crystals, our DFT code and VASP agreed within 0.05 eV on a centre and 1 point on a share nine times in ten, but another choice of orbitals often changes a share by 10 to 60% of itself, and typically moves a centre by 0.1 eV, or by 0.3 for an early metal's d and 0.7 for a metal's p."}, "notes": ["Our DFT code projects the states on free atoms' orbitals, made orthogonal by Löwdin's method, and our own script averages over energy, so counts and shares are approximate.", "A shell's centre is the mean energy of the middle 80% of its filled states, over all its element's atoms, and its marks are the means around their 10% and 90% points. Its count includes its share of the bonds, so a formally empty shell has one too.", "What a shell has below the lowest energy that is counted, as in the 2s bands of N, O and F, is left out, so its count can be short.", "Energies are from the valence-band top, and states are counted down to −12 eV. A shell may have gaps between its marks, so its centre is a mean and needn't be a level. Weight in a distant band can pull a mark far out, and the centre too.", "The shares of the highest filled and the lowest empty state are means over any states that are degenerate with them. Those within 0.3 eV can differ, since a flatter band nearby can outweigh that state.", "The rest of the states lies in shells that aren't named, such as most elements' outer s, or in no orbital, as between the atoms.", "The remaining notes are on the crystal's structure and ground state.", "In a crystal of molecules, the gap in r²SCAN+rVV10 was typically 35 to 45% narrower than by G₀W₀ in our tests."], "values": {"filled_shells": {"C 2p": {"electrons_per_atom": 2.8, "centre_eV": -5.27, "lower_mark_eV": -9.3, "upper_mark_eV": -2.0}, "H 1s": {"electrons_per_atom": 0.7, "centre_eV": -5.58, "lower_mark_eV": -9.7, "upper_mark_eV": -3.1}, "N 2p": {"electrons_per_atom": 3.5, "centre_eV": -3.84, "lower_mark_eV": -9.3, "upper_mark_eV": -0.1}}, "shares_within_0.3_eV_of_the_valence_band_top_percent": {"N 2p": 64, "C 2p": 16, "H 1s": 12, "the rest": 8}, "shares_within_0.3_eV_of_the_conduction_band_bottom_percent": {"C 2p": 80, "N 2p": 15, "H 1s": 1, "the rest": 4}, "shares_of_the_highest_filled_state_percent": {"N 2p": 61, "C 2p": 17, "H 1s": 14, "the rest": 9}, "shares_of_the_lowest_empty_state_percent": {"C 2p": 81, "N 2p": 14, "H 1s": 2, "the rest": 4}}, "structure": {"cell": {"a": 7.024, "b": 8.627, "c": 9.593, "alpha": 81.8, "beta": 84.3, "gamma": 76.01}, "sites": [["C", "2i", -0.016, 0.212, 0.023], ["C", "2i", 0.1523, 0.2938, 0.0266], ["C", "2i", 0.173, 0.3281, 0.176], ["C", "2i", 0.1781, 0.7052, 0.4014], ["C", "2i", 0.1831, 0.8648, 0.3881], ["C", "2i", 0.2445, 0.4355, 0.5424], ["C", "2i", 0.2474, 0.6003, 0.5218], ["C", "2i", 0.2615, 0.9247, 0.4932], ["C", "2i", 0.3097, 0.3431, 0.6639], ["C", "2i", 0.3236, 0.6613, 0.6295], ["C", "2i", 0.3303, 0.8253, 0.6115], ["C", "2i", 0.3827, 0.4142, 0.7654], ["C", "2i", 0.4411, 0.0639, 0.0448], ["C", "2i", 0.4613, 0.3113, 0.8971], ["H", "2i", 0.0321, 0.8063, 0.0852], ["H", "2i", 0.0098, 0.0943, 0.0869], ["H", "2i", 0.0398, 0.4111, 0.2129], ["H", "2i", 0.1539, 0.7153, 0.935], ["H", "2i", 0.1166, 0.4096, 0.9599], ["H", "2i", 0.1201, 0.6572, 0.3203], ["H", "2i", 0.1246, 0.9458, 0.2973], ["H", "2i", 0.1902, 0.3848, 0.4612], ["H", "2i", 0.1912, 0.2176, 0.2504], ["H", "2i", 0.2662, 0.0508, 0.4809], ["H", "2i", 0.2991, 0.3802, 0.1807], ["H", "2i", 0.3079, 0.2167, 0.6855], ["H", "2i", 0.3344, 0.0128, 0.1158], ["H", "2i", 0.3906, 0.8698, 0.6935], ["H", "2i", 0.394, 0.7623, 0.1323], ["H", "2i", 0.4578, 0.9057, 0.8882], ["H", "2i", 0.4857, 0.3893, 0.9716], ["N", "2i", 0.3352, 0.2044, 0.958], ["N", "2i", 0.3901, 0.567, 0.7492]], "relaxed_in": "r²SCAN+rVV10", "starting_structure": "a measured one from the Crystallography Open Database"}, "ground_state": {"method": "r²SCAN+rVV10", "program": "our DFT code", "energy_above_hull_meV_per_atom": 139, "magnetic_order": "none"}, "notes_on_the_results": {"notes": ["The remaining notes are on the crystal's structure and ground state.", "Its volume ends 5% smaller than in the measured structure from which it began. The calculation leaves out thermal and zero-point expansion."]}, "run_times": {"this_property": ["Our DFT code, r²SCAN+rVV10 single point with density of states (66 atoms, 36 k-points, 336-point k-mesh for the density of states): 2.0 min on 16 vCPUs (AMD EPYC)."]}}